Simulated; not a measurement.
{"formula": "RhPuF6", "space_group": "R-3", "property": "relaxed structure and formation energy", "method": {"name": "r²SCAN", "program": "dft", "known_error": "On compounds of Pa to Cm in our tests, with or without rVV10, it missed over 50 measured formation enthalpies by 0.07 to 0.08 eV per atom and 147 volumes by 2.2% on average."}, "notes": ["A learned potential took the relaxation's first steps, and DFT finished it. No distortion of lower symmetry was looked for, except any that an order of spins or orbitals brings, so the crystal may be unstable against one.", "The values with spin–orbit coupling rest on a further run, with no atom moved and the spins started along c. All the others leave it out. With Pa to Cm we haven't tested the coupling's effect on the formation energy against measurement, and it can differ much between functionals and between programs.", "The hull is built from a list of measured and predicted phases of these elements, in the same method. Most of those were relaxed by a learned potential and then loosely by DFT, which in a few left the potential's cell as it was.", "In our tests the cohesive energies of 22 transition metals missed by 0.4 eV per atom on average, and a compound carries its elements' errors in proportion.", "In our tests the cohesive energies of Th to Cm missed by up to 1 eV per atom.", "The density takes Pu's mass number as 244.", "The formation energy is relative to fcc Rh, distorted δ-Pu (not its usual form, antiferromagnetic in r²SCAN, unlike the real metal) and F₂ molecules.", "Our list of phases has no other structure of this formula, so none was compared.", "A partly filled 5f shell has several states in r²SCAN, and a calculation can end in one that is up to 0.1 eV per atom above the lowest, with another gap and another ranking of the magnetic orders.", "The moments on plutonium are the spins alone, without the orbital moment, which opposes the spin and is usually as large or larger. The real moments on plutonium, and their order, may be quite different, or they may vanish. With five 5f electrons plutonium's real moment is about 1 μB at most, and with six it is zero, so a larger spin here doesn't mean a larger real moment.", "Plutonium has no stable isotope, so this crystal is radioactive.", "Its two gaps alone don't show whether spin–orbit coupling has inverted the bands.", "With spin–orbit coupling a gap in r²SCAN is usually too narrow, unless the bands are inverted, so it needn't be nearer the real one than the gap without.", "r²SCAN can choose the wrong magnetic order, or give one to a crystal that really has none."], "caution": "Some of these results are doubtful; see the notes after them.", "values": {"formation_energy_eV_per_atom": -2.919, "energy_above_hull_meV_per_atom": 120, "cohesive_energy_eV_per_atom": 4.66, "band_gap_eV": 0.58, "gap_is_direct": true, "least_direct_gap_eV": 0.58, "density_g_per_cm3": 6.34, "volume_Å3_per_atom": 15.09, "magnetic_order": "ferromagnetic", "kind_of_order_is_decided_in_this_method": false, "net_moment_μB_per_formula_unit": 5.0, "formation_energy_with_spin_orbit_eV_per_atom": -2.904, "band_gap_with_spin_orbit_eV": 0.29, "dimensions_of_bonding": 3, "is_polar": false, "nearest_neighbours_Å": {"Rh–F": 1.99, "Pu–F": 2.28}, "neighbours": {"Rh": "6 F at 1.99 Å [RhF₆ octahedron]", "Pu": "6 F at 2.28 Å [PuF₆ octahedron, angles 87 to 93°]", "F": "1 Rh at 1.99 Å and 1 Pu at 2.28 Å"}, "shortest_distances_of_other_pairs_Å": {"Rh–Pu": 3.96}, "lowest_mixture_of_other_formulas": [{"formula": "PuF4", "space_group": "C2/c", "share_of_atoms": 0.625, "formation_energy_eV_per_atom": -3.897, "structure_is_from": "the Materials Project"}, {"formula": "RhF3", "space_group": "R-3c", "share_of_atoms": 0.333, "formation_energy_eV_per_atom": -1.811, "structure_is_from": "the Materials Project"}, {"formula": "Rh", "share_of_atoms": 0.042}], "energy_above_that_mixture_meV_per_atom": 120}, "structure": {"cell": {"a": 5.194, "c": 15.507}, "sites": [["Rh", "3a", 0, 0, 0], ["Pu", "3b", 0, 0, 0.5], ["F", "18f", 0.0287, 0.3604, 0.7438]], "relaxed_in": "r²SCAN", "before_relaxation": {"source": "a calculated one from the Alexandria database", "space_group": "R-3", "cell": {"a": 5.53, "c": 15.174}, "sites": [["Rh", "3a", 0, 0, 0], ["Pu", "3b", 0, 0, 0.5], ["F", "18f", 0.0159, 0.3879, 0.7472]]}}, "notes_on_the_results": {"notes": ["Opposed spins lay about as low or lower in the rougher runs, and that order may not have been relaxed in the structure by which parallel spins then gained, so the kind of order isn't decided.", "Through its 6 F, Rh shares corners with 6 Pu. Through its 6 F, Pu shares corners with 6 Rh.", "A distortion to a lower symmetry strains the crystal by up to 2.7% and shifts atoms by up to 0.09 Å, which is averaged out in the structure that is given.", "The band gap is direct, at the zone-boundary point k = (0, 0.5, 1). Both edges of the gap belong to the majority spin. The valence bands are as high at a point near k = (0.1, 0.04, 0.8), to within 0.01 eV. r²SCAN puts the filled 5f levels of plutonium too high and the empty ones too low, so the real gap may be much wider than r²SCAN's, as it was by 1.5 to 2 eV in our tests of three dioxides. Here k is in the reciprocal axes of the conventional cell."]}, "run_times": {"relaxation_and_ground_state": ["The learned potential PET-OMat, first guess at the structure, which DFT may not use (8 atoms): 9 s on 4 vCPUs (AMD EPYC).", "r²SCAN single point, 13 runs (spin-polarised): from 30 s (8 atoms, 81 k-points) to 2.2 min (8 atoms, 98 k-points, light settings) on 4 vCPUs (Intel Xeon), summing to 19 min.", "r²SCAN single point, 13 runs (spin-polarised): from 18 s (16 atoms, 60 k-points, light settings) to 7.8 min (16 atoms, 200 k-points) on 16 vCPUs (Intel Xeon), summing to 34 min.", "r²SCAN relaxation, 9 runs (spin-polarised): from 61 s (8 atoms, 7×7×7 k-mesh, 2 steps) to 10 min (8 atoms, 168 k-points, 25 steps) on 16 vCPUs (Intel Xeon), summing to 34 min.", "r²SCAN relaxation, with its SCF unconverged, 2 runs (spin-polarised): 80 s (8 atoms, 168 k-points) and 91 s (16 atoms, 72 k-points) on 16 vCPUs (Intel Xeon).", "r²SCAN single point with band energies, 2 runs (8 atoms, 336 k-points, spin-polarised): 3.1 min (bands at 47 k-points) and 5.4 min (bands at 546 k-points) on 16 vCPUs (Intel Xeon).", "r²SCAN single point with band energies (8 atoms, 100 k-points, bands at 17 k-points, spin-polarised): 63 s on 4 vCPUs (Intel Xeon).", "r²SCAN+SOC single point with band energies, 2 runs (8 atoms, 100 k-points): 98 s (bands at 17 k-points) and 4.2 min (with a search for the band edges over many further k-points) on 16 vCPUs (Intel Xeon).", "Together these used 24 vCPU-hours."]}}